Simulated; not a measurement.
{"material": "amorphous SiO₂/largely crystalline HfO₂ with an oxide layer of 50% Sc and 50% Zr", "family": "dipole layers between amorphous silica and largely crystalline hafnia", "design": {"dopant": "Sc", "codopant": "Zr", "share": 50}, "added_cations_1e14_per_cm2": {"Sc": 3.63, "Zr": 3.63}, "method": "Learned potentials made this structure. NEP89 quenched the two films, and PET-MAD relaxed them, and then, with every mass set to 25 u, melted the middle of the stack at 5000 K, held it at 3200 K for 4.5 ps, cooled it to 1400 K in 9 ps and then to 100 K, and relaxed it. r²SCAN at 500 eV (PAW, Γ point, dipole correction) then relaxed it for up to 12 steps, towards 0.12 eV/Å. Atoms tagged 0 stayed where the potentials put them, and those tagged 2 moved as one body. The undoped stacks' and crystalline oxides' values were calculated beforehand in the DFT code, with the same PAW files. A threshold shift is the vacuum step of a blank, which is the same stack with a layer of HfO₂, less this stack's.", "check_against_measurements": "This method missed its check: for six elements, differences between mean shifts were 0.32 V off, where 0.25 was allowed and predicting no change gives 0.44. That supports a large change's direction, and not its size. The other quantities are unchecked. Measured with Sc alone, in other stacks: −0.05 V for a whole film of its oxide, with fixed charge taken out (Adachi et al., ECS Transactions 11(4), 157, 2007). No measured shift was compared for Zr.", "limits": "There is no silicon channel, gate metal or fixed charge, and the layer was put at the interface by hand. The potentials have no explicit long-range electrostatics. PET-MAD's energies favour large dipoles more than r²SCAN's do, so it probably exaggerates differences between layers. The slab's free faces can set its gap. The melt's height is fixed by an assumed volume for each oxide, which the added thickness mostly repeats.", "note": "This is one small glass. Its step scatters from glass to glass by 0.6 to 1.2 V, depending on the layer, so only the mean of many is a prediction. A state's shares are as the DFT code divides it among the atoms, and another division would give other shares.", "zero_of_the_shifts": "The blank only adds HfO₂ to HfO₂, which should shift nothing, yet its vacuum step lies 0.26 ± 0.05 V from that of the stack with no layer, for an unknown cause. So the zero of these shifts is unsure by about that much, and those from the blank were mostly more negative than the measured ones. This layer's mean shift is negative from the blank and positive from the stack with no layer, so the calculation doesn't show which way it moves a threshold.", "threshold_shift_of_all_cells_V": {"mean": -0.01, "standard_error": 0.059, "cells": 127, "mean_from_the_stack_with_no_layer": 0.251}, "r2SCAN": {"vacuum_step_hafnia_less_silica_eV": -1.198, "slab_gap_eV": 4.01, "highest_filled_state_shares": {"Si": 0.0, "O": 0.95, "Hf": 0.04, "Zr": 0.0, "Sc": 0.01}, "lowest_empty_state_shares": {"Si": 0.0, "O": 0.4, "Hf": 0.56, "Zr": 0.02, "Sc": 0.01}, "threshold_shift_V": -1.107, "largest_force_left_eV_per_angstrom": 0.11, "dopants": {"Sc": {"effective_coordination_number": 4.76, "oxygen_bond_angstrom": 2.092, "share_of_its_oxygens_on_Si": 0.26, "share_of_its_oxygens_on_Hf": 0.89}, "Zr": {"effective_coordination_number": 4.36, "oxygen_bond_angstrom": 2.037, "share_of_its_oxygens_on_Si": 0.56, "share_of_its_oxygens_on_Hf": 0.44}}, "Si_O_Si_bridges": 41, "oxygens_on_one_Si": 14, "O_O_bonds": 0}, "structure_from_the_learned_potentials": {"cell_angstrom": [10.5, 10.5, 29.0], "elements": "Si O Si Si Si O O Si O O Si O O O O O Si O Si O O O O Si O Si Si O O O O Si O O O Si Si Si O O O Si Si Si Si O Si O O O O O O Si O O Si O O O O O O O O O Si O O Si O O Hf Hf O O O O Hf O Hf O O O O O O O Hf O O O O Hf Hf O O O Hf Hf O O Hf Hf O O O Hf O O O O O O O Hf Hf O Hf O O O O O O O O Hf O Hf O Hf Hf O O Hf O Hf O Hf O Hf Hf O Zr Sc O O O O O Sc O O O O Sc Sc Zr O O O O Zr O Zr", "tags": "0001010000011000011101010110001101000011101101101010110000110100111010112122212111221112112122221221222122112211222122111122111212112112212211111111111111111111111111", "positions_angstrom": [[4.517, 4.554, 6.232], [3.075, 4.313, 6.926], [4.161, 9.939, 6.249], [7.572, 9.173, 12.543], [8.043, 7.101, 6.315], [4.219, 0.521, 10.307], [4.951, 3.144, 5.576], [3.866, 0.668, 8.73], [1.1, 3.578, 8.592], [8.564, 9.489, 8.681], [5.426, 1.963, 6.593], [10.321, 0.22, 10.479], [2.58, 5.51, 11.589], [9.339, 2.092, 8.32], [1.422, 2.11, 6.485], [8.844, 5.83, 5.718], [1.598, 0.598, 7.066], [6.227, 8.263, 12.596], [0.048, 2.948, 13.475], [7.891, 9.781, 11.088], [9.036, 8.365, 6.377], [4.614, 3.827, 10.56], [6.899, 2.22, 7.158], [0.555, 2.368, 16.433], [2.257, 0.732, 8.544], [5.759, 4.89, 10.923], [9.22, 9.557, 10.181], [7.51, 6.721, 7.812], [4.508, 1.939, 7.947], [8.569, 0.456, 6.424], [9.921, 1.54, 17.274], [9.868, 7.376, 12.057], [5.689, 4.797, 7.339], [3.862, 4.956, 14.511], [2.621, 10.382, 6.03], [6.006, 6.187, 8.111], [9.541, 4.578, 6.434], [8.461, 1.982, 6.939], [5.387, 5.453, 12.434], [5.847, 6.006, 9.725], [9.989, 8.185, 10.649], [9.264, 9.726, 7.213], [3.688, 0.547, 11.852], [5.456, 4.916, 13.989], [1.624, 3.633, 7.039], [10.19, 2.803, 15.097], [0.895, 0.923, 11.472], [5.227, 0.574, 5.778], [7.268, 4.264, 11.122], [0.638, 4.596, 6.175], [3.925, 2.015, 12.51], [5.017, 7.252, 7.391], [0.634, 7.291, 13.082], [5.047, 8.755, 13.596], [9.304, 4.631, 8.068], [4.519, 5.859, 5.241], [5.155, 7.275, 5.764], [0.322, 10.137, 7.258], [1.418, 3.745, 13.183], [5.522, 9.116, 15.091], [6.736, 7.377, 5.38], [8.786, 3.46, 18.388], [4.384, 8.617, 5.343], [4.37, 9.854, 7.889], [8.8, 8.207, 12.953], [9.736, 3.618, 10.506], [8.804, 4.397, 11.58], [8.979, 3.137, 5.917], [6.257, 5.935, 14.924], [10.008, 3.449, 8.952], [4.656, 10.22, 12.893], [2.104, 1.511, 18.608], [3.652, 2.917, 22.239], [1.971, 3.484, 19.249], [8.895, 1.506, 21.753], [3.654, 1.545, 23.713], [1.904, 4.035, 21.936], [1.781, 8.634, 15.808], [0.153, 2.921, 22.234], [5.799, 5.38, 19.408], [5.784, 0.626, 19.932], [8.853, 5.072, 16.313], [5.4, 1.507, 21.753], [3.65, 6.805, 23.684], [10.298, 0.105, 19.776], [0.094, 7.948, 20.077], [6.986, 8.324, 20.102], [1.907, 9.292, 21.925], [5.44, 7.233, 19.439], [2.163, 10.458, 11.905], [7.152, 4.366, 23.757], [7.38, 1.379, 15.721], [3.649, 4.363, 23.759], [0.155, 8.175, 22.205], [5.4, 5.513, 23.322], [8.901, 4.032, 21.942], [5.728, 7.54, 17.45], [3.658, 9.601, 23.743], [8.905, 0.251, 23.33], [1.794, 7.24, 19.029], [5.4, 4.033, 21.947], [0.154, 4.365, 23.751], [7.155, 8.172, 22.209], [8.141, 3.194, 16.543], [0.151, 6.805, 23.677], [5.398, 6.76, 21.73], [1.688, 9.229, 18.486], [8.889, 8.794, 19.328], [5.409, 9.29, 21.928], [1.904, 6.765, 21.726], [8.406, 7.744, 15.626], [6.902, 2.537, 20.063], [7.149, 1.547, 23.714], [0.156, 9.603, 23.743], [0.154, 1.546, 23.704], [9.064, 1.71, 19.546], [3.656, 8.173, 22.206], [7.149, 6.805, 23.685], [5.43, 3.599, 18.811], [3.575, 7.729, 19.995], [1.712, 1.297, 16.068], [9.155, 3.661, 12.983], [8.896, 6.762, 21.727], [7.159, 9.602, 23.748], [8.357, 6.831, 18.387], [3.115, 6.63, 17.427], [0.243, 2.805, 20.127], [1.904, 5.513, 23.315], [1.089, 3.724, 17.162], [7.15, 2.919, 22.24], [1.157, 5.321, 19.235], [7.254, 6.424, 16.587], [8.902, 5.513, 23.317], [3.622, 3.607, 17.648], [3.905, 10.451, 20.08], [5.407, 0.251, 23.332], [1.908, 1.509, 21.751], [3.633, 1.336, 17.091], [8.904, 9.29, 21.925], [1.908, 0.251, 23.329], [3.868, 9.953, 17.189], [1.923, 0.066, 19.961], [0.213, 7.515, 15.437], [6.46, 4.059, 17.074], [8.254, 9.792, 15.649], [9.763, 5.426, 18.183], [7.448, 10.369, 13.64], [1.428, 5.906, 15.097], [3.75, 3.205, 20.142], [1.638, 2.183, 10.778], [9.29, 5.923, 11.692], [0.71, 10.084, 16.898], [0.123, 1.458, 12.807], [9.16, 9.494, 17.495], [0.335, 6.985, 17.362], [6.152, 3.429, 13.993], [2.755, 5.002, 16.367], [3.93, 8.297, 16.302], [5.915, 1.468, 14.201], [5.315, 1.553, 18.257], [7.696, 0.129, 19.427], [3.769, 7.774, 13.76], [4.449, 1.636, 15.344], [2.465, 6.243, 13.346], [10.09, 9.69, 15.141], [2.862, 3.52, 11.536]]}, "structure_after_r2SCAN": {"cell_angstrom": [10.5, 10.5, 29.0], "elements": "Si O Si Si Si O O Si O O Si O O O O O Si O Si O O O O Si O Si Si O O O O Si O O O Si Si Si O O O Si Si Si Si O Si O O O O O O Si O O Si O O O O O O O O O Si O O Si O O Hf Hf O O O O Hf O Hf O O O O O O O Hf O O O O Hf Hf O O O Hf Hf O O Hf Hf O O O Hf O O O O O O O Hf Hf O Hf O O O O O O O O Hf O Hf O Hf Hf O O Hf O Hf O Hf O Hf Hf O Zr Sc O O O O O Sc O O O O Sc Sc Zr O O O O Zr O Zr", "tags": "0001010000011000011101010110001101000011101101101010110000110100111010112122212111221112112122221221222122112211222122111122111212112112212211111111111111111111111111", "positions_angstrom": [[4.517, 4.554, 6.232], [3.075, 4.313, 6.926], [4.161, 9.939, 6.249], [7.195, 9.166, 12.445], [8.043, 7.101, 6.315], [4.142, 0.528, 10.322], [4.951, 3.144, 5.576], [3.866, 0.668, 8.73], [1.1, 3.578, 8.592], [8.564, 9.489, 8.681], [5.426, 1.963, 6.593], [10.086, 0.27, 10.522], [2.313, 5.569, 11.483], [9.339, 2.092, 8.32], [1.422, 2.11, 6.485], [8.844, 5.83, 5.718], [1.598, 0.598, 7.066], [5.806, 8.323, 12.434], [-0.193, 3.041, 13.407], [7.637, 9.785, 11.021], [9.036, 8.365, 6.377], [4.359, 3.868, 10.374], [6.899, 2.22, 7.158], [0.201, 2.379, 16.353], [2.257, 0.732, 8.544], [5.56, 4.835, 10.826], [9.034, 9.584, 10.218], [7.51, 6.721, 7.812], [4.508, 1.939, 7.947], [8.569, 0.456, 6.424], [9.523, 1.583, 17.148], [9.474, 7.336, 12.018], [5.689, 4.797, 7.339], [3.533, 4.966, 14.377], [2.621, 10.382, 6.03], [6.006, 6.187, 8.111], [9.541, 4.578, 6.434], [8.461, 1.982, 6.939], [5.149, 5.378, 12.322], [5.78, 6.012, 9.707], [9.783, 8.22, 10.699], [9.264, 9.726, 7.213], [3.464, 0.615, 11.807], [5.138, 4.918, 13.9], [1.624, 3.633, 7.039], [9.914, 2.894, 15.008], [0.678, 0.986, 11.464], [5.227, 0.574, 5.778], [7.022, 4.1, 11.008], [0.638, 4.596, 6.175], [3.675, 2.105, 12.409], [5.017, 7.252, 7.391], [0.196, 7.176, 13.073], [4.669, 8.757, 13.514], [9.304, 4.631, 8.068], [4.519, 5.859, 5.241], [5.155, 7.275, 5.764], [0.322, 10.137, 7.258], [1.153, 3.87, 13.078], [5.17, 9.038, 15.014], [6.736, 7.377, 5.38], [8.401, 3.478, 18.304], [4.384, 8.617, 5.343], [4.37, 9.854, 7.889], [8.355, 8.126, 12.877], [9.604, 3.652, 10.472], [8.543, 4.368, 11.467], [8.979, 3.137, 5.917], [5.895, 5.973, 14.825], [10.008, 3.449, 8.952], [4.333, 10.294, 12.924], [1.722, 1.509, 18.515], [3.26, 2.917, 22.133], [1.582, 3.48, 19.161], [8.503, 1.506, 21.648], [3.262, 1.544, 23.608], [1.513, 4.035, 21.831], [1.407, 8.575, 15.709], [-0.239, 2.92, 22.128], [5.427, 5.376, 19.313], [5.408, 0.608, 19.833], [8.486, 5.093, 16.23], [5.009, 1.506, 21.647], [3.258, 6.804, 23.578], [9.91, 0.105, 19.679], [-0.292, 7.952, 19.979], [6.588, 8.342, 19.998], [1.515, 9.291, 21.819], [5.054, 7.226, 19.354], [1.949, 10.518, 11.838], [6.761, 4.365, 23.652], [7.042, 1.378, 15.634], [3.257, 4.362, 23.653], [-0.236, 8.174, 22.099], [5.009, 5.513, 23.217], [8.509, 4.032, 21.836], [5.331, 7.526, 17.366], [3.266, 9.6, 23.637], [8.513, 0.25, 23.225], [1.411, 7.231, 18.951], [5.008, 4.032, 21.841], [-0.237, 4.365, 23.646], [6.763, 8.171, 22.104], [7.788, 3.215, 16.45], [-0.24, 6.804, 23.571], [5.006, 6.76, 21.625], [1.305, 9.218, 18.39], [8.512, 8.817, 19.224], [5.018, 9.289, 21.822], [1.513, 6.764, 21.621], [8.035, 7.745, 15.556], [6.518, 2.536, 19.963], [6.758, 1.546, 23.609], [-0.235, 9.602, 23.637], [-0.238, 1.546, 23.598], [8.68, 1.716, 19.444], [3.265, 8.172, 22.101], [6.758, 6.805, 23.58], [5.068, 3.591, 18.722], [3.189, 7.725, 19.904], [1.348, 1.301, 15.98], [8.906, 3.722, 12.904], [8.505, 6.761, 21.622], [6.767, 9.601, 23.643], [7.968, 6.855, 18.293], [2.741, 6.615, 17.357], [-0.146, 2.801, 20.027], [1.512, 5.513, 23.21], [0.748, 3.716, 17.101], [6.758, 2.918, 22.134], [0.764, 5.316, 19.157], [6.87, 6.438, 16.507], [8.51, 5.512, 23.212], [3.275, 3.594, 17.553], [3.527, 10.441, 19.958], [5.016, 0.25, 23.226], [1.516, 1.508, 21.646], [3.274, 1.345, 17.004], [8.513, 9.29, 21.82], [1.516, 0.25, 23.223], [3.455, 9.956, 17.06], [1.537, 0.06, 19.856], [-0.181, 7.454, 15.369], [6.103, 4.065, 16.99], [7.916, 9.798, 15.567], [9.371, 5.438, 18.128], [7.095, 10.347, 13.558], [1.081, 5.869, 15.056], [3.37, 3.213, 20.04], [1.392, 2.229, 10.724], [8.871, 5.939, 11.512], [0.398, 10.044, 16.748], [-0.073, 1.537, 12.796], [8.832, 9.504, 17.396], [-0.047, 6.972, 17.29], [5.851, 3.445, 13.969], [2.413, 4.991, 16.293], [3.562, 8.275, 16.221], [5.584, 1.479, 14.144], [4.948, 1.541, 18.163], [7.32, 0.13, 19.292], [3.377, 7.786, 13.623], [4.102, 1.66, 15.262], [2.083, 6.211, 13.276], [9.739, 9.659, 15.027], [2.632, 3.604, 11.397]]}, "run_times": ["melt and quench of 2 cells with the learned potential PET-MAD, 64 runs (166 atoms): 2,042 to 5,586 s each on 4 vCPUs (AMD EPYC, Intel Xeon).", "r²SCAN relaxation, 128 runs (166 atoms): 121 to 901 s each on 16 vCPUs (AMD EPYC, Intel Xeon).", "HSE06 single point, 4 runs (166 atoms): 577 to 1,641 s each on 16 vCPUs (AMD EPYC, Intel Xeon)."]}